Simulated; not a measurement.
{"material": "A free film of antipolar orthorhombic (Pbca) HfO2 with (100) faces, 8 layers of cations thick, at its crystal's own lattice, bare", "series": ["A free film of HfO2 with faces that come from the fluorite cube's {100}, 8 layers of cations thick, at its crystal's own lattice, bare. What changes is the phase and its face.", "A free film of antipolar orthorhombic (Pbca) HfO2 with (100) faces, at its crystal's own lattice, bare. What changes is the thickness.", "A free film of a compound in the phase antipolar orthorhombic (Pbca) with (100) faces, 8 layers of cations thick, at its crystal's own lattice, bare. What changes is the compound."], "method": "Plane-wave PAW DFT in VASP 6.6.1, with static nuclei and a 600 eV cutoff, on a neutral periodic film of Hf16O32 with 14 Å of vacuum and a dipole correction. It was cut from the crystal's r²SCAN+rVV10 structure (indexed on a cell of 9.976, 5.215 and 5.042 Å at 90.0°, 90.0° and 90.0°), with a face of 5.042 × 5.215 Å at 90.0°. Energies are on a 2×2 k-mesh that is shifted off Γ. Levels are on a 2×2 one with Γ, which can miss a band's edge, and so are HSE06's energies, as differences from r²SCAN+rVV10's. One-shot HSE06 is HSE06's energy and levels on r²SCAN+rVV10's orbitals, without self-consistency. There is no vibrational energy, substrate or electrode. The learned potential PET-MAD, with an electrostatic term of ours, relaxed 311 arrangements of a face on 2 cuts of the crystal, with the inside held, and then 36 whole films. It also relaxed 29 starts made from the forms that like films take at another thickness or strain, in a smaller cell or in a like compound. With steps from PET-MAD, r²SCAN+rVV10 relaxed 6 structures, and this is the lowest that keeps the phase. The others ended +0.28, +0.41, +0.44, +0.49 and +0.49 eV from it. No larger cell was searched, and no other phase unless this film or a like one fell into it. Every atom was free, with no symmetry. The other functionals' values are single points on that structure and on its crystal's. By our own marks, a film keeps its phase if at most a twentieth of its middle layers' bonds break, as few are new, and as vectors they lie within 0.35 Å of the crystal's on average. A bond that moves by over 1.2 Å counts as broken.", "known_errors": ["r²SCAN+rVV10's bare surface energies, as means over Wulff shapes, against 17 measured on oxides, nearly all by calorimetry on powders: 28% off on average (our mark is 25%), and 7 are too large in size; the changes between them are 79% off (mark 50%), and 37 of 49 go the right way. This missed our marks. The measurements disagree too: monoclinic ZrO2 has 3.45 J/m² by its heat of solution (Radha et al., 2009), and 1.93 by that of adsorbing water (Drazin and Castro, 2015).", "r²SCAN+rVV10's shifts of the outer atoms, against 18 from diffraction on TiO2, Al2O3, MgO and ZnO: 64% off on average (our mark is 40%), and 12 are too large in size; 16 of 18 have the right sign. This missed our marks.", "The crystals' ionisation energies in HSE06, one-shot or self-consistent, against 9 from photoemission on oxides and GaN: 7% off on average (our mark is 10%), and 3 are too large in size; the changes between them are 71% off (mark 50%), and 24 of 27 go the right way. This missed our marks.", "A search with twice the effort, from another seed, found a lower form, by over 0.02 J/m², in 0 of 40 bare films that keep their phase. The largest gain was 0.00 J/m², or 0% of their mean surface energy.", "The records give the forms so found, but a film with no such start may have missed as much.", "In PBEsol, Quantum ESPRESSO's energies for each area differ from VASP's by 1.1% on average, in 82 of our bare films.", "On average over the 348 of our bare HfO2 films that had both, one-shot HSE06 differs from self-consistent HSE06 by 0.3% in the energy for each area, +0.05 eV (+0.6%) in the ionisation energy and +0.13 eV (+2.5%) in the gap.", "Another code, our DFT code, with its own PAW files, puts the polar, antipolar and tetragonal crystals' r²SCAN+rVV10 energies over the monoclinic's within 2.1 meV per cation of VASP's, and within 3.5%."], "thickness_at_the_crystal's_density_nm": 2.0, "r²SCAN+rVV10_phase": "Of the 68 bonds that its middle has as cut, it has broken 0, and it has made 0 new. As vectors they lie 0.01 Å from the crystal's. The coordination there is 6.9. So it keeps its phase.", "energies": {"about": "The film's energy over that of its crystal, for the area of its two faces, so it's their mean.", "surface_energy_J_per_m2": {"r²SCAN+rVV10": 2.371, "r²SCAN": 2.111, "PBEsol": 1.948, "LDA": 2.17, "one-shot HSE06": 1.956, "HSE06": 1.949, "spread_as_percent_of_the_main_value": 18}, "the_compound's_usual_phase": "monoclinic (P2₁/c)", "the_film's_energy_over_that_phase's_crystal_meV_per_cation": {"r²SCAN+rVV10": 510.3, "r²SCAN": 477.1, "PBEsol": 441.9, "LDA": 474.0, "one-shot HSE06": 458.2, "HSE06": 457.7}, "its_own_crystal's_part_of_that_meV_per_cation": {"r²SCAN+rVV10": 24.0, "r²SCAN": 44.1, "PBEsol": 42.3, "LDA": 28.9, "one-shot HSE06": 56.9, "HSE06": 57.8}}, "r²SCAN+rVV10_stress": {"about": "The film's stress beyond its crystal's, as the mean of its two faces. It's positive where a face would shrink, and x is along the cell's first axis.", "surface_stress_N_per_m": {"xx": -2.25, "yy": 0.88, "xy": 0.01}}, "levels_eV": {"the_top's_vacuum_over_the_bottom's": {"r²SCAN+rVV10": 0.0, "r²SCAN": 0.0, "PBEsol": 0.0, "LDA": 0.0, "HSE06": 0.0}, "about_the_edges": "Against the vacuum beside each face. The film's own edges are its last filled and first empty levels, wherever in the film they lie. The crystal's edges are those of the bulk, placed by the mean potential at the middle layers' cations, so they leave out surface states and confinement.", "the_film's_own_edges": {"r²SCAN+rVV10": {"top": {"ionisation_energy": 7.45, "electron_affinity": 3.14}, "bottom": {"ionisation_energy": 7.44, "electron_affinity": 3.14}, "gap": 4.31}, "one-shot HSE06": {"top": {"ionisation_energy": 8.19, "electron_affinity": 2.7}, "bottom": {"ionisation_energy": 8.19, "electron_affinity": 2.7}, "gap": 5.49}, "HSE06": {"top": {"ionisation_energy": 8.17, "electron_affinity": 2.78}, "bottom": {"ionisation_energy": 8.16, "electron_affinity": 2.78}, "gap": 5.38}}, "the_crystal's_edges": {"r²SCAN+rVV10": {"top": {"ionisation_energy": 7.97, "electron_affinity": 3.05}, "bottom": {"ionisation_energy": 7.97, "electron_affinity": 3.05}, "gap": 4.92}, "one-shot HSE06": {"top": {"ionisation_energy": 8.73, "electron_affinity": 2.55}, "bottom": {"ionisation_energy": 8.73, "electron_affinity": 2.55}, "gap": 6.18}, "HSE06": {"top": {"ionisation_energy": 8.72, "electron_affinity": 2.64}, "bottom": {"ionisation_energy": 8.72, "electron_affinity": 2.64}, "gap": 6.09}}}, "r²SCAN+rVV10_structure": {"about": "Coordinations are Hoppe's effective ones, with their weighted bond lengths. An anion's charge is Bader's, with its hydrogens'. A face's anions are those down to 1.2 Å under its outer layer of cations.", "space_group_within_0.05_A": "Pca2_1", "its_cut_leaves_two_like_faces": true, "the_crystal": {"coordination": 6.9, "bond_A": 2.132, "bader_charge_e": 2.66, "anions": ["8 O on 3 cations at 2.10 Å, -1.32 e", "8 O on 4 cations at 2.17 Å, -1.34 e"]}, "layers_of_cations_from_the_top": {"coordination": [5.4, 6.8, 6.9, 6.9, 6.9, 6.9, 6.8, 5.4], "bond_A": [2.075, 2.128, 2.135, 2.133, 2.133, 2.135, 2.128, 2.075], "bader_charge_e": [2.57, 2.65, 2.66, 2.66, 2.66, 2.66, 2.65, 2.57]}, "spacings_between_them_A": [2.249, 2.693, 2.299, 2.69, 2.3, 2.693, 2.249], "their_changes_from_the_crystal's_percent": [-2.2, 0.2, 0.0, 0.1, 0.0, 0.2, -2.2], "each_face's_anions_and_any_foreign_ones_inside": {"top": ["2 O on 2 cations at 1.98 Å, -1.23 e", "2 O on 4 cations at 2.21 Å, -1.36 e"], "bottom": ["2 O on 2 cations at 1.98 Å, -1.23 e", "2 O on 4 cations at 2.21 Å, -1.36 e"]}, "cell_A": [[5.042, 0.0, 0.0], [0.0, 5.215, 0.0], [0.0, 0.0, 33.1]], "fractional_positions": {"O": "0.4048 0.1521 0.7891; 0.9048 0.3496 0.7891; 0.4934 0.7303 0.7348; 0.9934 0.7713 0.7348; 0.5062 0.2537 0.7164; 0.0062 0.2478 0.7164; 0.1259 0.6260 0.6630; 0.6258 0.8754 0.6630; 0.6302 0.3782 0.6383; 0.1302 0.1233 0.6383; 0.9969 0.7385 0.5824; 0.4970 0.7630 0.5824; 0.5011 0.2396 0.5683; 0.0011 0.2619 0.5683; 0.8694 0.8765 0.5123; 0.3694 0.6251 0.5122; 0.3694 0.1251 0.4877; 0.8694 0.3764 0.4877; 0.0010 0.7619 0.4317; 0.5010 0.7396 0.4317; 0.4969 0.2629 0.4176; 0.9969 0.2385 0.4176; 0.1301 0.6232 0.3617; 0.6301 0.8781 0.3617; 0.6257 0.3754 0.3370; 0.1257 0.1260 0.3370; 0.0061 0.7477 0.2836; 0.5061 0.7537 0.2836; 0.9932 0.2713 0.2652; 0.4932 0.2302 0.2652; 0.9045 0.8496 0.2109; 0.4046 0.6520 0.2109", "Hf": "0.7339 0.0657 0.7594; 0.2339 0.4358 0.7594; 0.7519 0.5448 0.6915; 0.2519 0.9568 0.6915; 0.7546 0.0378 0.6101; 0.2546 0.4638 0.6101; 0.2437 0.9649 0.5406; 0.7437 0.5366 0.5406; 0.7437 0.0365 0.4594; 0.2437 0.4649 0.4594; 0.2546 0.9637 0.3899; 0.7546 0.5378 0.3899; 0.2518 0.4567 0.3085; 0.7518 0.0448 0.3085; 0.2337 0.9357 0.2406; 0.7337 0.5657 0.2406"}}, "run_times": ["a crystal's r²SCAN+rVV10 relaxation in VASP, with steps from PET-MAD, 2 runs (12 to 24 atoms): 473 to 482 s each on 16 vCPUs (AMD EPYC).", "a search of the faces with the learned potential PET-MAD, 3 runs (48 atoms): 122 to 433 s each on 16 vCPUs (AMD EPYC).", "a film's r²SCAN+rVV10 relaxation in VASP, with steps from PET-MAD, 7 runs (48 atoms): 192 to 2,153 s each on 16 vCPUs (AMD EPYC, Intel Xeon).", "relaxations with the learned potential PET-MAD, 5 runs (48 atoms): 32 to 97 s each on 8 vCPUs (AMD EPYC, Intel Xeon).", "a film's single points in VASP, in r²SCAN+rVV10, r²SCAN, PBEsol and the LDA, with Bader's charges by critic2 (48 atoms): 1,017 s on 16 vCPUs (AMD EPYC).", "a film's one-shot HSE06 single point in VASP, after one in r²SCAN+rVV10 (48 atoms): 415 s on 16 vCPUs (AMD EPYC).", "a film's HSE06 single point in VASP, after one in r²SCAN+rVV10 (48 atoms): 6,058 s on 32 vCPUs (AMD EPYC).", "a crystal's single points in VASP, in r²SCAN+rVV10, r²SCAN, PBEsol and the LDA, with Bader's charges by critic2 (24 atoms): 301 s on 8 vCPUs (AMD EPYC).", "a crystal's one-shot HSE06 single point in VASP, after one in r²SCAN+rVV10, 2 runs (24 atoms): 127 to 238 s each on 16 vCPUs (AMD EPYC, Intel Xeon).", "a crystal's HSE06 single point in VASP, after one in r²SCAN+rVV10, 3 runs (12 to 24 atoms): 583 to 3,796 s each on 32 vCPUs (AMD EPYC).", "a crystal's single points in VASP, in r²SCAN+rVV10, r²SCAN, PBEsol and the LDA, with Bader's charges by critic2, 2 runs (12 to 24 atoms): 176 to 325 s each on 16 vCPUs (AMD EPYC).", "a crystal's one-shot HSE06 single point in VASP, after one in r²SCAN+rVV10 (12 atoms): 135 s on 8 vCPUs (AMD EPYC)."]}